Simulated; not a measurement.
{"formula": "Rb2UOs3O12", "space_group": "C2", "property": "band gap", "method": {"name": "HSE06, without phonons or spin–orbit coupling", "program": "dft", "known_error": "In our one test on a magnet of a 4d or 5d metal HSE06's gap was about 2 eV wider than the measured one, and in 44 magnetic insulators of 3d metals it missed by 0.7 eV on average."}, "notes": ["Whether the gap is direct is judged in the zone of the magnetic cell, which is twice as large as the crystal's primitive cell and folds its bands.", "Spin–orbit coupling, which is left out, may narrow this gap, as it does those of UO₃'s forms by 0.4 to 1.0 eV (Wei et al., 2025).", "Without it, HSE06's gaps for four of those are 0.3 to 1.3 eV wider than the measured ones.", "HSE06 with spin–orbit coupling isn't set up here for magnets.", "An atomic sphere holds only a third to three quarters of a 4d or 5d ion's spin.", "The remaining notes are on the crystal's structure and ground state.", "Without a U, r²SCAN can turn an insulating oxide or halide with moments into a metal.", "The magnetic orders were compared without spin–orbit coupling, which is strong on Os, and can change which is lowest.", "r²SCAN can give a metal moments that are too large, or that the real one lacks, and can choose the wrong order."], "caution": "Some of these results are doubtful; see the notes after them.", "structure": {"cell": {"a": 12.42, "b": 7.211, "c": 7.464, "beta": 123.79}, "sites": [["Rb", "4c", 0.1142, 0, 0.8513], ["U", "2a", 0, 0.4823, 0], ["Os", "2b", 0, 0.4784, 0.5], ["Os", "4c", 0.2496, 0.2303, 0.5006], ["O", "4c", 0.075, 0.4758, 0.8092], ["O", "4c", 0.1147, 0.28, 0.5421], ["O", "4c", 0.1178, 0.6605, 0.5348], ["O", "4c", 0.1301, 0.2738, 0.1911], ["O", "4c", 0.1324, 0.6875, 0.1881], ["O", "4c", 0.1949, 0.9785, 0.4626]], "relaxed_in": "r²SCAN", "starting_structure": "a calculated one from the Alexandria database"}, "values": {"band_gap_eV": 0.14, "gap_type": "indirect", "least_direct_gap_eV": 0.28, "band_gap_with_spin_orbit_eV": null, "sizes_of_the_largest_moments_within_atomic_spheres_μB": {"Os": 1.08}}, "ground_state": {"method": "r²SCAN", "program": "dft", "energy_above_hull_meV_per_atom": 0, "band_gap_eV": 0.0, "band_gap_with_spin_orbit_eV": 0.0, "magnetic_order": "antiferromagnetic"}, "notes_on_the_results": {"notes": ["HSE06 can hold up moments and open a false gap in a compound of a 4d or 5d metal that is really a metal, as many ruthenates and molybdates are.", "The remaining notes are on the crystal's structure and ground state.", "The crystal's relaxation began in space group R-3m with 18 atoms in the primitive cell, and didn't keep that symmetry.", "Against the structure on which the magnetic orders were first compared, the lowest one's relaxation shifts atoms by up to 0.16 Å."]}, "run_times": {"this_property": ["HSE06 single point with band energies, 3 runs (36 atoms, 36 k-points, spin-polarised): from 31 min (bands at 5 k-points) to 38 min (bands at 12 k-points) on 32 vCPUs (AMD EPYC), summing to 1.8 h.", "PBEsol+U single point, 6 runs (36 atoms, 4 k-points, spin-polarised): 24 to 31 s each on 4 vCPUs, summing to 2.9 min.", "PBEsol+U search for the lowest filling of the orbitals (36 atoms, 4 k-points, spin-polarised, light settings): 5.2 min on 4 vCPUs (AMD EPYC).", "Together these used 57 vCPU-hours."]}}